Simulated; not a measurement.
{"formula": "Ca2Ru2Si2C", "space_group": "C2/m", "property": "optical response and colour of a metal", "method": {"name": "r²SCAN", "program": "dft", "known_error": "In our tests on 21 metals, its reflectance near 633 nm missed the measured one by 4 percentage points in the median, but by 19 to 28 in copper, TiN and AuAl₂, and in an earlier test by 38 in VN."}, "notes": ["The spectrum is that of independent particles, without local fields or spin–orbit coupling. The free electrons' damping isn't calculated, but taken as 0.1 eV. The transitions between bands are smeared by 0.1 eV, and their lifetimes, which would smooth peaks and dips, are left out.", "A reflectance is a flat surface's at normal incidence, and the colour is that of its mirror reflection in daylight. They and ε are means over polarisations. The film is free-standing and has that mean ε, and the sunlight is AM1.5G. The sphere is far smaller than the wavelength, and a value for a range is a mean over photon energy. The dip is the lowest clear local minimum from 390 to 750 nm, and its place is only rough.", "The lowest plasmon is taken as the first energy at which ε₁ rises through zero with an ε₂ under 2, or under 5 if that zero is sharp. The strongest peak of energy loss can lie far higher. Over 8 eV ε₁ often grazes zero, so the plasmon can be many eV wide, and another zero could have counted. Its energy hasn't been tested against measurement."], "structure": {"cell": {"a": 10.929, "b": 4.084, "c": 7.118, "beta": 130.2}, "sites": [["Ca", "4i", 0.4322, 0, 0.163], ["Ru", "4i", 0.2017, 0, 0.3105], ["Si", "4i", 0.1549, 0, 0.5961], ["C", "2a", 0, 0, 0]], "relaxed_in": "r²SCAN", "starting_structure": "a calculated one from the Alexandria database"}, "values": {"unscreened_plasma_energy_of_free_electrons_eV": 3.6, "least_unscreened_plasma_energy_over_polarisations_eV": 2.05, "polarisation_of_plasmon_and_onset": "in the direction in which the crystal conducts best", "lowest_plasmon_eV": 16.28, "interband_onset_eV": null, "reflectance_percent": {"450 nm": 46, "550 nm": 42, "633 nm": 43, "650 nm": 43}, "permittivity_at_633_nm": {"ε1": 5.5, "ε2": 13}, "dip_in_reflectance": {"wavelength_nm": 540, "reflectance_percent": 42}, "interband_ε2": {"0.5 eV": 19, "0.75 eV": 21, "1 eV": 21, "1.25 eV": 16, "1.5 eV": 16, "2 eV": 13, "3 eV": 12, "5 eV": 6.9}, "colour_CIELAB": {"L*": 71, "a*": 2, "b*": -4, "C*": 4}, "sunlight_absorbed_by_an_opaque_piece_percent": 52, "daylight_through_a_10_nm_film_percent": 31, "width_of_hyperbolic_range_eV": 0.0, "absorption_of_a_small_sphere_in_water_um2_per_um3": {"400 to 700 nm": 15, "700 to 1350 nm": 6.8}, "mean_interband_ε2_from_800_to_2500_nm": 19}, "ground_state": {"method": "r²SCAN", "program": "dft", "energy_above_hull_meV_per_atom": 24, "magnetic_order": "none"}, "notes_on_the_results": {"notes": ["The free electrons' plasma energy is 3.60 eV (4.3 along b, 4.0 nearly perpendicular to the bc plane and 2.0 at 7° from c). The plasmon is given for light polarised in the direction in which the crystal conducts best. That polarisation's ε₁ first rises through zero at 2.07 eV, but with an ε₂ of 12 that is too damped to count as a plasmon. The lowest zero that is sharp, or has little loss, is the plasmon at 16.28 eV.", "Up to 8 eV, the mean ε₂ of the transitions between bands has a local peak of 16 at 2.5 eV. For light polarised in the direction in which the crystal conducts best, the ε₂ of the transitions between bands is already over 1 at 0.3 eV, the lowest energy that is looked at, so no onset is given. A clear window, in which it stays under 1 just above the plasmon, is looked for only where the plasmon lies under 5 eV.", "At 633 nm, by axis, ε is −0.98 + 12i along b, 5.6 + 11i at 7° from a and 12 + 17i nearly perpendicular to the ab plane. Depending on the polarisation, the reflectance runs from 36 to 47%, a contrast of 11 points.", "The absorption of a small sphere of it in water has no strong, clear peak between 0.5 and 5 eV, but rises to 61 μm² per μm³ by 5 eV. The sphere's plasmon needs ε₁ near −3.5 and a small ε₂.", "From 2.52 eV to 6.39 eV, ε₁ is negative for one polarisation and positive for another, and that is the widest of several such stretches. But to count as hyperbolic it has to be larger in size than ε₂ in both, and no such range is 0.05 eV wide. Within that stretch it comes nearest at 3.89 eV, where ε is −3.9 + 12i at 62° from a and 3.0 + 9.4i at 22° from c."]}, "run_times": {"this_property": ["r²SCAN single point with independent-particle optics (7 atoms, 480 k-points, 240-point k-mesh for the optics, 90 bands, k·p interpolation between the k-points): 79 s on 4 vCPUs (AMD EPYC)."]}}